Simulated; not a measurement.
{"formula": "K2Cr2HAsO10", "space_group": "P3_221", "property": "effective masses", "method": {"name": "r²SCAN without spin–orbit coupling or phonons, as the bare bands' conductivity masses, averaged over each edge's carriers at 300 K", "program": "The DFT code and BoltzTraP2 26.3.1"}, "notes": ["A carrier's mass is the harmonic mean over directions.", "The distance to the next band is the least at one k-point, among the states within 0.1 eV of the edge.", "A density-of-states mass gives the effective density of states at 300 K, and can lie under the conductivity mass where a band isn't parabolic.", "Values are capped at 50 mₑ. A heavier mass is only rough, and the interpolation's noise can make it far too light.", "The remaining notes are on the crystal's structure and ground state.", "In a chromate or an alkali metal's vanadate, the gap in r²SCAN can be too wide, as four were by 15 to 23% in our tests."], "caution": "Some of these results are doubtful; see the notes after them.", "values": {"electron_mass_mₑ": 8.1, "electron_masses_by_direction_mₑ": {"in the ab plane": 8.2, "along c": 7.8}, "electron_density_of_states_mass_mₑ": 5.9, "effective_density_of_conduction_states_at_300_K_per_cm3": 3.6e+20, "conduction_bottom_at": "Γ", "distance_to_the_next_conduction_band_eV": 0.0, "hole_mass_mₑ": 21, "hole_masses_by_direction_mₑ": {"in the ab plane": 14, "along c": "over 50"}, "hole_density_of_states_mass_mₑ": 20, "effective_density_of_valence_states_at_300_K_per_cm3": 2.2e+21, "valence_top_at": "A", "distance_to_the_next_valence_band_eV": 0.0}, "structure": {"cell": {"a": 7.653, "c": 14.347}, "sites": [["K", "3a", 0.4463, 0, "2/3"], ["K", "3b", 0.3578, 0, "1/6"], ["Cr", "6c", 0.0122, 0.4308, 0.5933], ["H", "3a", 0.062, 0, "2/3"], ["As", "3b", 0.8698, 0, "1/6"], ["O", "6c", 0.0482, 0.9591, 0.5853], ["O", "6c", 0.0958, 0.5895, 0.1513], ["O", "6c", 0.1407, 0.6109, 0.6647], ["O", "6c", 0.149, 0.3859, 0.0169], ["O", "6c", 0.1844, 0.3663, 0.5356]], "relaxed_in": "r²SCAN", "starting_structure": "a calculated one from the Materials Project"}, "ground_state": {"method": "r²SCAN", "program": "dft", "energy_above_hull_meV_per_atom": 13, "magnetic_order": "none"}, "notes_on_the_results": {"notes": ["The valence band comes within 0.02 eV of its top at Γ too.", "Holes, whose edge lies at A: 14.3 mₑ in the ab plane and 380 along c, with a harmonic mean of 21.0. Their band comes within 0.02 eV of that edge at Γ, where the gap counts as direct. Their density-of-states mass, with all bands and valleys, is 19.6 mₑ. At the edge's own wavevector, the next band lies 0.02 eV lower. Among the states within 0.1 eV of the edge, that vertical distance falls to zero.", "The remaining notes are on the crystal's structure and ground state.", "Another structure of this formula, a measured one (COD 2014585) in space group P3_1, lies 5 meV per atom below the crystal."], "on_the_method": {"known_error": "We have no test on bands as narrow as its electrons' and holes', whose masses depend strongly on the functional, and whose real carriers often hop as small polarons."}}, "run_times": {"this_property": ["r²SCAN single point with band energies, 5 runs (48 atoms, 18 k-points): from 22 s (bands at 14 k-points) to 4.6 min (bands at 320 k-points) on 16 vCPUs (AMD EPYC), summing to 10 min.", "BoltzTraP2, band interpolation and Boltzmann transport (48 atoms, 21 bands, 105 irreducible k-points): 5 s on 4 vCPUs (AMD EPYC).", "Together these used 2.7 vCPU-hours."]}}